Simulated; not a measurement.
{"formula": "Cs2TiW3O12", "space_group": "R-3m", "property": "Bader charges", "method": {"name": "r²SCAN, with Bader's analysis of the density", "program": "our DFT code", "known_error": "In our tests on over 100 crystals, our DFT code's and VASP's mean charges of an element differed by 0.01 e in the median, and by about 0.3 e at most, in perchlorates, where our DFT code's match a calculation with all the electrons."}, "notes": ["A Bader charge is not an oxidation state: in a salt it's usually smaller, and in an alloy it also counts how the atoms share the space.", "Our own script averages the atoms' charges, and gives any maximum of the density on a bond between two like atoms of a non-metal or metalloid to those atoms.", "The values leave out spin–orbit coupling.", "The remaining notes are on the crystal's structure and ground state.", "The gap in r²SCAN is typically 20 to 30% too narrow, by our tests.", "With spin–orbit coupling a gap in r²SCAN is usually too narrow, so it needn't be nearer the real one than the gap without."], "values": {"mean_charges_e": {"Cs": 0.92, "Ti": 2.4, "W": 3.18, "O": -1.15}, "mean_basin_volumes_Å3": {"Cs": 35.6, "Ti": 6.8, "W": 8.6, "O": 13.9}}, "structure": {"cell": {"a": 7.284, "c": 17.698}, "sites": [["Cs", "6c", 0, 0, 0.371], ["Ti", "3a", 0, 0, 0], ["W", "9d", 0.5, 0, 0.5], ["O", "18h", 0.1232, 0.8768, 0.1879], ["O", "18h", 0.1242, 0.8758, 0.9347]], "relaxed_in": "r²SCAN", "starting_structure": "a calculated one from the Materials Project"}, "ground_state": {"method": "r²SCAN", "program": "our DFT code", "energy_above_hull_meV_per_atom": 0, "magnetic_order": "none"}, "run_times": {"this_property": ["Our DFT code, r²SCAN single point with Bader charges (18 atoms, 5×5×5 k-mesh): 47 s on 4 vCPUs (Intel Xeon)."]}}